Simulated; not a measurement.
{"formula": "Y3CBi", "space_group": "Pm-3m", "property": "plasma frequency and Fermi velocity", "method": {"name": "r²SCAN", "program": "The DFT code and BoltzTraP2 26.3.1", "known_error": "In our tests on 28 metals, its plasma frequencies missed the measured ones by 13% in the median and were mostly too high, most of all in the magnets Fe and FeSn, at 1.7 and 2.6 times the measured."}, "notes": ["BoltzTraP2 interpolated the bands from 85 irreducible k-points. The sums over the Fermi surface are at 300 K, without spin–orbit coupling. The plasma frequency is Drude's, unscreened. All electrons are taken to have one mean free path λ, which isn't calculated. Correlations that make electrons heavier are left out."], "values": {"plasma_frequency_eV": 4.52, "rms_fermi_velocity_1e5_m_per_s": 5.62, "resistivity_times_mean_free_path_1e-16_ohm_m2": 13.8}, "structure": {"cell": {"a": 4.916}, "sites": [["Y", "3c", 0, 0.5, 0.5], ["C", "1b", 0.5, 0.5, 0.5], ["Bi", "1a", 0, 0, 0]], "relaxed_in": "r²SCAN", "starting_structure": "a calculated one from the Open Quantum Materials Database"}, "ground_state": {"method": "r²SCAN", "program": "dft", "energy_above_hull_meV_per_atom": 22, "magnetic_order": "none"}, "notes_on_the_results": {"notes": ["On their own k-mesh, these sums have 0.59 states per eV and atom at the Fermi level.", "The remaining notes are on the crystal's structure and ground state.", "The crystal lies 22 meV per atom above another structure of this formula, one from OQMD in space group Cmmm."]}, "run_times": {"this_property": ["r²SCAN single point with band energies, 3 runs (5 atoms, 500 k-points): from 6 s (bands at 40 k-points) to 10 s (bands at 320 k-points) on 4 vCPUs (AMD EPYC), summing to 23 s.", "BoltzTraP2, band interpolation and Boltzmann transport, 2 runs (5 atoms, 6 bands): 7 s (40 irreducible k-points) and 7 s (85 irreducible k-points) on 4 vCPUs (AMD EPYC).", "Together these used 2.5 vCPU-minutes."]}}